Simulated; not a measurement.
{"formula": "C26H38N6Ni", "space_group": "C2/m", "property": "effective masses", "method": {"name": "r²SCAN+rVV10 without spin–orbit coupling or phonons, as the bare bands' conductivity masses, averaged over each edge's carriers at 300 K", "program": "The DFT code and BoltzTraP2 26.3.1"}, "notes": ["A carrier's mass is the harmonic mean over directions.", "The distance to the next band is the least at one k-point, among the states within 0.1 eV of the edge.", "A density-of-states mass gives the effective density of states at 300 K, and can lie under the conductivity mass where a band isn't parabolic.", "Values are capped at 50 mₑ. A heavier mass is only rough, and the interpolation's noise can make it far too light.", "Coordinates of k are in the reciprocal axes of the conventional cell.", "The remaining notes are on the crystal's structure and ground state.", "In a crystal of molecules, the gap in r²SCAN+rVV10 was typically 35 to 45% narrower than by G₀W₀ in our tests."], "structure": {"cell": {"a": 10.996, "b": 12.707, "c": 9.148, "beta": 98.69}, "sites": [["N", "4i", 0.2359, 0, 0.8727], ["N", "8j", 0.0718, 0.2132, 0.0935], ["H", "4i", 0.2765, 0, 0.4107], ["H", "4i", 0.3516, 0, 0.6791], ["H", "4i", 0.4233, 0, 0.2306], ["H", "8j", 0.0063, 0.1234, 0.3351], ["H", "8j", 0.0612, 0.2521, 0.384], ["H", "8j", 0.0949, 0.3817, 0.1174], ["H", "8j", 0.1488, 0.1414, 0.4529], ["H", "8j", 0.1797, 0.0955, 0.1936], ["H", "8j", 0.1645, 0.2924, 0.6606], ["H", "8j", 0.1838, 0.2541, 0.8487], ["H", "8j", 0.2516, 0.3227, 0.281], ["Ni", "2a", 0, 0, 0], ["C", "4g", 0, 0.1486, 0], ["C", "4i", 0.144, 0, 0.9219], ["C", "4i", 0.3746, 0, 0.4497], ["C", "4i", 0.4168, 0, 0.6011], ["C", "4i", 0.4572, 0, 0.3485], ["C", "8j", 0.0451, 0.3175, 0.0593], ["C", "8j", 0.0886, 0.1726, 0.3569], ["C", "8j", 0.1559, 0.1756, 0.2232], ["C", "8j", 0.2286, 0.2577, 0.7503]], "relaxed_in": "r²SCAN+rVV10", "starting_structure": "a measured one from the Crystallography Open Database"}, "values": {"electron_mass_mₑ": 12, "electron_masses_by_direction_mₑ": {"at 2° from c": 5.4, "along b": 32, "at 2° from the normal to the bc plane": 41}, "electron_density_of_states_mass_mₑ": 11, "effective_density_of_conduction_states_at_300_K_per_cm3": 9.2e+20, "conduction_bottom_at": "Γ", "distance_to_the_next_conduction_band_eV": 0.0, "hole_mass_mₑ": "over 50", "hole_masses_by_direction_mₑ": {"along b": "over 50", "along a": "over 50", "normal to the ab plane": "over 50"}, "hole_density_of_states_mass_mₑ": 22, "effective_density_of_valence_states_at_300_K_per_cm3": 2.5e+21, "valence_top_at": "zone-boundary point k = (0, 0, 0.5)", "distance_to_the_next_valence_band_eV": 0.35}, "ground_state": {"method": "r²SCAN+rVV10", "program": "dft", "energy_above_hull_meV_per_atom": 139, "magnetic_order": "none"}, "notes_on_the_results": {"notes": ["The valence band comes within 0.02 eV of its top at Γ too.", "Holes, whose edge lies at the zone-boundary point k = (0, 0, 0.5): 570 mₑ along b, 750 along a and 3200 normal to the ab plane, with a harmonic mean of 880. Their band comes within 0.02 eV of that edge at Γ, where the gap counts as direct. Their density-of-states mass, with all bands and valleys, is 21.7 mₑ. At the edge's own wavevector, the next band lies 0.37 eV lower. Among the states within 0.1 eV of the edge, that vertical distance falls to about 0.35 eV.", "The remaining notes are on the crystal's structure and ground state.", "Its volume ends 9% smaller than in the measured structure from which it began. The calculation leaves out thermal and zero-point expansion."], "on_the_method": {"known_error": "We have no test on crystals of molecules or on bands as narrow as its electrons' and holes', whose masses depend strongly on the functional, and whose real carriers often hop as small polarons."}}, "run_times": {"this_property": ["r²SCAN+rVV10 single point with band energies, 5 runs (71 atoms, 18 k-points): from 8 s (bands at 10 k-points) to 41 s (bands at 320 k-points) on 16 vCPUs, summing to 2.3 min.", "BoltzTraP2, band interpolation and Boltzmann transport (71 atoms, 7 bands, 188 irreducible k-points): 4 s on 4 vCPUs (AMD EPYC).", "Together these used 37 vCPU-minutes."]}}